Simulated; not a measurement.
{"formula": "LaAlO3", "space_group": "Cmcm", "property": "point defect", "of": {"defect": "Mg on Al's site", "site": ["Al", "4c", 0, 0.406, 0.25]}, "method": {"name": "HSE06 supercell at one k-point, with the atoms held where r²SCAN left them after a search in PBEsol, and corrected for its size", "program": "VASP 6.6.1, with our DFT code for the band gap and the permittivities, and pydefect 0.10.1 for the correction", "known_error": "Only two deep acceptors' levels were checked, which were 0.06 and 0.13 eV deeper than measured; it binds localised holes less deeply than our study in r²SCAN, by up to 2 eV in the widest gaps."}, "notes": ["The remaining notes are on the crystal's structure and ground state.", "The gap in r²SCAN is typically 20 to 30% too narrow, by our tests."], "caution": "Some of these results are doubtful; see the notes after them.", "structure": {"cell": {"a": 12.304, "b": 7.095, "c": 10.177}, "sites": [["La", "4a", 0, 0, 0], ["La", "8e", 0.3292, 0, 0], ["Al", "4c", 0, 0.406, 0.25], ["Al", "8g", 0.1289, 0.7944, 0.25], ["O", "4c", 0, 0.9042, 0.25], ["O", "8f", 0, 0.3118, 0.0911], ["O", "8g", 0.1191, 0.5458, 0.25], ["O", "16h", 0.1773, 0.1565, 0.5936]], "relaxed_in": "r²SCAN", "starting_structure": "a calculated one from the Alexandria database"}, "values": {"stable_charges": null, "transition_levels": null}, "ground_state": {"method": "r²SCAN", "program": "our DFT code", "energy_above_hull_meV_per_atom": 50, "magnetic_order": "none"}, "notes_on_the_results": {"notes": ["Charges from +3 to −1 were calculated, in a supercell of 90 atoms whose images lie 10.2 Å apart. There, at one mean-value k-point, away from Γ, VASP relaxed 17 defect structures with PBEsol, and then, with r²SCAN, the best at each charge that the defect held. A relaxation stops, often at its first step in the second functional, once it is predicted to gain under 4 meV more in the first or 8 meV in the second, and that gain is counted. One that runs out of steps may have up to 50 meV left. The size correction (after Kumagai and Oba) uses a static permittivity of 10.8 to 15.0 by axis. Of two sites it is on the one that is lowest at a charge of −1, by 0.15 eV in PBEsol. Its other charges were started only there, and on another site its levels may differ.", "VASP then ran HSE06 on four of the defect's structures and on the perfect cell, with the atoms held. Those are the states that were stable in r²SCAN or might become so, and the hybrid hasn't tested any other charge. The valence-band top is the perfect cell's highest level, moved by r²SCAN's step from its k-point to the true top, and the gap of 6.1 eV is HSE06's by our DFT code.", "Its levels in HSE06 aren't settled, since not every run finished soundly.", "Counting from the valence-band top, the study from r²SCAN's energies, in the same gap, has (0/−1) at 1.29 eV. That study's energy at a charge of 0 isn't plain r²SCAN's, whose self-interaction tends to spread a carrier. The trapped hole's energy is taken from its orbital, as calculated in the same structure without that carrier.", "These further numbers aren't settled. By HSE06's own states, at +1, 0 and −1, (+1/0) lies 0.65 eV above the valence-band top, and (0/−1) lies 0.81 eV above the valence-band top.", "The remaining notes are on the crystal's structure and ground state.", "The crystal lies 50 meV per atom above another structure of this formula, a measured one (COD 1521190) in space group R-3c."]}, "run_times": {"this_property": ["Our DFT code, r²SCAN single point (30 atoms, 24 k-points): 14 s on 4 vCPUs (AMD EPYC).", "Our DFT code, HSE06 single point with band energies (30 atoms, 18 k-points, bands at 1 k-point): 3.4 min on 16 vCPUs (AMD EPYC).", "Our DFT code, r²SCAN single point with band energies (30 atoms, 48 k-points, bands at 4 k-points): 19 s on 4 vCPUs (AMD EPYC).", "Our DFT code, r²SCAN DFPT Γ-point phonons, permittivity and Born charges with their ground state (30 atoms, 24 k-points, further k-points of its own for the field's response): 66 s on 16 vCPUs (AMD EPYC).", "pydefect, finite-size charge corrections, 23 runs: 2 to 5 s each on 4 vCPUs, summing to 64 s.", "Its runs, timed or not, include those on the perfect crystal, and the semilocal search for the defect's structures."]}}